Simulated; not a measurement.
{"formula": "Y2CuAs2", "space_group": "P6_3/mmc", "property": "relaxed structure and formation energy", "method": {"name": "r²SCAN", "program": "dft", "known_error": "On compounds other than oxides and halides in our tests, it missed measured formation enthalpies by 0.06 eV per atom and volumes by 1.6% on average. Its competing phases and elements may have used any of our builds. Put on one zero, their energies agreed within 0.13 meV per atom in nine of ten, but about one magnetic run in fifty ended in another state."}, "notes": ["A learned potential took the relaxation's first steps, and DFT finished it. No distortion of lower symmetry was looked for, except any that an order of spins or orbitals brings, so the crystal may be unstable against one.", "The hull is built from a list of measured and predicted phases of these elements, in the same method. Most of those were relaxed by a learned potential and then loosely by DFT, which in a few left the potential's cell as it was.", "In our tests the cohesive energies of 22 transition metals missed by 0.4 eV per atom on average, and a compound carries its elements' errors in proportion.", "The states at the Fermi level are averaged over about 0.1 eV.", "A label such as As1 counts that element's sites, in the structure's order.", "The formation energy is relative to hcp Y (ferromagnetic in r²SCAN, unlike the real metal; the moments lower that metal by about 40 meV per Y atom), fcc Cu and black As (not its usual form).", "Our list of phases has no other structure of this formula, so none was compared."], "values": {"formation_energy_eV_per_atom": -1.347, "energy_above_hull_meV_per_atom": 106, "cohesive_energy_eV_per_atom": 4.92, "band_gap_eV": 0.0, "states_at_fermi_level_per_eV_per_atom": 0.32, "unenhanced_sommerfeld_coefficient_mJ_per_K2_per_mol_of_atoms": 0.75, "density_g_per_cm3": 6.19, "volume_Å3_per_atom": 20.99, "magnetic_order": "none", "dimensions_of_bonding": 3, "is_polar": false, "nearest_neighbours_Å": {"Cu–As": 2.37, "Y–As": 2.85}, "neighbours": {"Y": "6 As (3 at 2.85 and 3 at 3.11 Å) and 3 Cu at 3.11 Å [YAs₆ octahedron, angles 83 to 93°]", "Cu": "3 As at 2.37 Å and 6 Y at 3.11 Å [CuAs₃ trigonal plane]", "As1": "6 Y at 2.85 Å", "As2": "3 Cu at 2.37 Å and 6 Y at 3.11 Å"}, "shortest_distances_of_other_pairs_Å": {"Y–Y": 3.97}, "lowest_mixture_of_other_formulas": [{"formula": "YAs", "space_group": "Fm-3m", "share_of_atoms": 0.8, "formation_energy_eV_per_atom": -1.816, "structure_is_from": "the Materials Project"}, {"formula": "Cu", "share_of_atoms": 0.2}], "energy_above_that_mixture_meV_per_atom": 106}, "structure": {"cell": {"a": 4.099, "c": 14.43}, "sites": [["Y", "4f", "1/3", "2/3", 0.6106], ["Cu", "2b", 0, 0, 0.25], ["As", "2a", 0, 0, 0], ["As", "2c", "1/3", "2/3", 0.25]], "relaxed_in": "r²SCAN", "before_relaxation": {"source": "a calculated one from the Alexandria database", "space_group": "P6_3/mmc", "cell": {"a": 4.13, "c": 14.407}, "sites": [["Y", "4f", "1/3", "2/3", 0.6104], ["Cu", "2b", 0, 0, 0.25], ["As", "2a", 0, 0, 0], ["As", "2c", "1/3", "2/3", 0.25]]}}, "notes_on_the_results": {"notes": ["Through its 6 As, Y shares a face with 1 Y, edges with 9 Y and 3 Cu, and corners with 9 Y (Y–As–Y 135 to 180°) and 3 Cu. Through its 3 As, Cu shares edges with 6 Y, and corners with 6 Y and 6 Cu (Cu–As–Cu 120°).", "No lower state came from starting with parallel spins."]}, "run_times": {"relaxation_and_ground_state": ["The learned potential PET-MAD, first guess at the structure, which DFT may not use (10 atoms): 12 s on 4 vCPUs (AMD EPYC).", "r²SCAN single point, 5 runs (10 atoms): from 9 s (243 k-points, spin-polarised, light settings) to 15 s (72 k-points, spin-polarised) on 4 vCPUs, summing to 60 s.", "r²SCAN relaxation (10 atoms, 243 k-points, 5 steps): 16 s on 16 vCPUs (Intel Xeon).", "r²SCAN single point with band energies (10 atoms, 300 k-points, bands at 108 k-points): 10 s on 16 vCPUs (Intel Xeon).", "Together these used 12 vCPU-minutes."]}}